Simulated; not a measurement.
{"formula": "Sr2Co2O5", "space_group": "Ima2", "property": "band gap", "method": {"name": "HSE06, without phonons or spin–orbit coupling", "program": "dft", "known_error": "In our tests HSE06 left no gap in two magnets that are measured to have one of about 1 eV or more."}, "notes": ["The calculation keeps the crystal's symmetry, so it could miss a gap that needs orbitals or charges to order, or atoms to pair.", "The remaining notes are on the crystal's structure and ground state.", "A real form can lie above another if it is made at high pressure or temperature. DFT can also misrank two forms, as r²SCAN puts rutile above anatase, and hcp Co above bcc.", "r²SCAN+U can choose the wrong magnetic order, or give one to a crystal that really has none."], "caution": "Some of these results are doubtful; see the notes after them.", "structure": {"cell": {"a": 16.098, "b": 5.471, "c": 5.367}, "sites": [["Sr", "8c", 0.1098, 0.0094, 0], ["Co", "4a", 0, 0, 0.4979], ["Co", "4b", 0.25, 0.5624, 0.0355], ["O", "4b", 0.25, 0.6185, 0.3901], ["O", "8c", 0.0043, 0.7486, 0.2494], ["O", "8c", 0.1436, 0.0312, 0.4877]], "relaxed_in": "r²SCAN+U (U = 2.3 eV on Co)", "starting_structure": "a measured one from the Crystallography Open Database"}, "values": {"band_gap_eV": 0.0, "sizes_of_the_largest_moments_within_atomic_spheres_μB": {"Co": 3.03, "O": 0.3}}, "measured": ["Measured: ordered moment 3.12 μB (for Co, give or take 0.13, the larger of two, on the octahedral site, at 10 K, by neutron diffraction, on a powder)."], "ground_state": {"method": "r²SCAN+U", "program": "dft", "energy_above_hull_meV_per_atom": 28, "band_gap_eV": 0.0, "magnetic_order": "ferrimagnetic", "kind_of_order_is_decided_in_this_method": false}, "notes_on_the_results": {"notes": ["It isn't counted as a half-metal in HSE06: the minority spin has a gap of 1.69 eV, but the Fermi level lies at or beyond its lower edge.", "The moments change markedly in HSE06: one on Co is 3.03 μB, against 2.05 μB in r²SCAN+U.", "HSE06's run for the gap ends with other moments than the ground state's: the net moment per formula unit goes from 1.59 to 0.03 μB.", "The remaining notes are on the crystal's structure and ground state.", "Another structure of this formula, one from the Materials Project in space group Pnma, lies 26 meV per atom below the crystal.", "The magnetic order is undecided, since the lowest states are too close to rank with confidence.", "The crystal comes out as a metal with its U, which suits insulators: a U favours moments, and an order of charges or orbitals that would open a gap can be missed."]}, "run_times": {"this_property": ["HSE06 single point with band energies, 2 runs (18 atoms, 64 k-points, bands at 6 k-points, spin-polarised): 10 to 21 min each on 16 vCPUs (AMD EPYC).", "PBEsol+U single point, 2 runs (18 atoms, 9 k-points, spin-polarised): 8 to 13 s each on 4 vCPUs (AMD EPYC).", "PBEsol+U search for the lowest filling of the orbitals (18 atoms, 9 k-points, spin-polarised, light settings): 65 s on 4 vCPUs (AMD EPYC).", "Together these used 8.4 vCPU-hours."]}}